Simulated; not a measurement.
{"formula": "Au3NbTe2Se2", "space_group": "Cmm2", "property": "piezoelectric response", "method": {"name": "r²SCAN+rVV10, from the Berry phases and stresses of strained cells, the Born charges and the vibrations at Γ, at 0 K, with the response to a field in r²SCAN", "program": "dft", "known_error": "In our tests of r²SCAN on three crystals like wurtzite, d₃₃ was 2 to 20% from the measured one, and a soft crystal's coefficients, or those whose electrons' and atoms' parts largely cancel, can be much further off."}, "notes": ["The coefficients are the independent ones of one domain, in Voigt's notation, with x along a and y in the plane of a and b. e is for a held strain, and d for a free crystal. Both change sign in the inverted crystal.", "The values leave out spin–orbit coupling.", "The remaining notes are on the crystal's structure and ground state.", "Without spin–orbit coupling, a narrow gap in r²SCAN+rVV10 of a compound of Sb, Te, Hg or Tl can be too wide as well as too narrow."], "values": {"largest_longitudinal_e_C_per_m2": 0.2, "largest_longitudinal_d_pC_per_N": 5.8, "largest_shear_d_pC_per_N": 11.7, "size_of_hydrostatic_d_pC_per_N": 0.7, "largest_longitudinal_g_mV_m_per_N": 65.4, "largest_thickness_coupling_k2_percent": 0.8, "largest_shear_thickness_coupling_k2_percent": 2.4, "largest_clamped_film_e31f_C_per_m2": 0.21, "largest_harvesting_figure_GPa": 0.5, "e_C_per_m2": {"e15": -0.13, "e24": 0.19, "e31": -0.1, "e32": 0.13, "e33": 0.02}, "d_pC_per_N": {"d15": -10.4, "d24": 11.7, "d31": -2.9, "d32": 3.3, "d33": 0.3}, "elastic_constants_GPa": {"C11": 65.5, "C12": 25.6, "C13": 20.0, "C22": 61.3, "C23": 18.6, "C33": 65.2, "C44": 16.1, "C55": 12.3, "C66": 23.0}}, "structure": {"cell": {"a": 8.468, "b": 8.817, "c": 6.085}, "sites": [["Au", "2a", 0, 0, 0], ["Au", "4c", 0.25, 0.25, 0.4862], ["Nb", "2a", 0, 0, 0.495], ["Te", "4d", 0.2668, 0, 0.2345], ["Se", "4e", 0, 0.2304, 0.7309]], "relaxed_in": "r²SCAN+rVV10", "starting_structure": "a calculated one from the Open Quantum Materials Database"}, "ground_state": {"method": "r²SCAN+rVV10", "program": "dft", "energy_above_hull_meV_per_atom": 129, "magnetic_order": "none"}, "notes_on_the_results": {"notes": ["The longitudinal e is largest in size along (x, y, z) = (0.00, 0.81, 0.59), at +0.20 C/m². Of that, −0.03 comes from the electrons with the atoms held, and +0.23 from the atoms' shifts.", "A plate's most nearly longitudinal thickness vibration has a coupling k² of up to 0.8%, with the plate's normal along (x, y, z) = (0.00, 0.79, 0.61). Along it, the static permittivity with the cell held is 9.9, and the stiffness against stretching is 57 GPa. A shear thickness vibration's k² is up to 2.4%, with the normal along b. Its motion is along (x, y, z) = (0.00, 0.00, 1.00), with an e of 0.19 C/m² in size and a stiffness at zero field of 16.1 GPa. The static permittivity along that normal is 10.2.", "In a film that its substrate holds in the plane, the transverse coefficient e₃₁,f, which is the charge on its faces for a stretch in the plane, is up to 0.21 C/m² in size, with the film's normal along (x, y, z) = (0.22, 0.86, 0.45). With that normal, e₃₁,f is −0.21 C/m² for a stretch along (x, y, z) = (0.34, −0.51, 0.79), against −0.08 for one across that. Of the −0.21, +0.05 comes from the electrons with the atoms held, and −0.26 from the atoms' shifts. The harvesting figure e₃₁,f²/ε is up to 0.50 GPa, with the normal along (x, y, z) = (0.22, 0.86, 0.46), where the film's relative permittivity is 10.1.", "In size, the largest longitudinal d is 5.8 pC/N, along (x, y, z) = (0.00, 0.81, 0.58). The largest voltage coefficient g of a plate with electrodes on its faces, which is d over the free crystal's permittivity, both along its normal, is 65.4 mV m/N, along (x, y, z) = (0.00, 0.80, 0.59). The largest shear coefficient of any cut is 11.7 pC/N in size, with the field along b, and the shear in a plane that contains the field. The hydrostatic coefficient, which is the polarisation that an equal pressure on all sides gives, is 0.7 pC/N in size. For a field along the polar axis, in whichever sense gives the larger result, the least of the three principal strain coefficients is −2.9 pC/N."]}, "run_times": {"this_property": ["r²SCAN+rVV10 finite-difference Γ-point phonons with their ground state (8 atoms, 96 k-points): 90 s on 16 vCPUs (Intel Xeon).", "r²SCAN DFPT permittivity and Born charges with their ground state (8 atoms, 96 k-points, further k-points of its own for the field's response): 99 s on 16 vCPUs (Intel Xeon).", "r²SCAN+rVV10 single point with Berry-phase polarisation, 4 runs (8 atoms, 6×6×6 k-mesh): 25 to 35 s each on 4 vCPUs (Intel Xeon), summing to 2.1 min.", "r²SCAN+rVV10 single point with Berry-phase polarisation, 3 runs (8 atoms, 6×6×6 k-mesh): 12 to 22 s each on 16 vCPUs (Intel Xeon), summing to 48 s.", "Together these used 72 vCPU-minutes."]}}